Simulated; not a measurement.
{"formula": "CoIn2GeO6", "space_group": "R3", "property": "magnetic ground state among collinear orders", "method": {"name": "r²SCAN+U (U = 2.3 eV on Co)", "program": "dft", "known_error": "On oxides and halides with a U in our tests, it told rightly whether a magnet has a net moment or is an antiferromagnet in 158 of 184, missed measured ordered moments by 0.3 μB on average, and gave an order to 10 of 11 that really have none. Its competing phases and elements may have used any of our builds. Put on one zero, their energies agreed within 0.13 meV per atom in nine of ten, but about one magnetic run in fifty ended in another state."}, "notes": ["The moments are spins alone, and a site's is that within a sphere whose radius is about 0.4 of its atom's shortest bond.", "A label such as O1 counts that element's sites, in the structure's order.", "In our tests on oxides, the gap in r²SCAN with a U missed measured ones by 0.5 eV on average, and was about as often too wide as too narrow."], "caution": "Some of these results are doubtful; see the notes after them.", "values": {"magnetic_order": "antiferromagnetic", "kind_of_order_is_decided_in_this_method": true, "net_moment_μB_per_formula_unit": 0.0, "site_moments_μB": {"Co": [2.59, -2.59], "O1": [0.03, -0.03]}, "list_of_orders": [{"order": "the ground state's order (spins opposed in 2/3 of the Co–Co pairs at 5.27 Å and 2/3 at 5.54 Å)", "energy_meV_per_magnetic_atom": -1.4}, {"order": "spins opposed in none of the Co–Co pairs at 5.27 Å and all at 5.54 Å", "energy_meV_per_magnetic_atom": -1.1}, {"order": "spins opposed in 2/3 of the Co–Co pairs at 5.27 Å and 1/3 at 5.54 Å", "energy_meV_per_magnetic_atom": -1.0}, {"order": "parallel spins", "energy_meV_per_magnetic_atom": 0}]}, "structure": {"cell": {"a": 5.272, "c": 13.888}, "sites": [["Co", "3a", 0, 0, 0], ["In", "3a", 0, 0, 0.2189], ["In", "3a", 0, 0, 0.7239], ["Ge", "3a", 0, 0, 0.5113], ["O", "9b", 0.0212, 0.7274, 0.6026], ["O", "9b", 0.0478, 0.3387, 0.1101]], "relaxed_in": "r²SCAN+U (U = 2.3 eV on Co)", "starting_structure": "a calculated one from the Alexandria database"}, "ground_state": {"method": "r²SCAN+U", "program": "dft", "energy_above_hull_meV_per_atom": 40}, "notes_on_the_results": {"notes": ["By their coarse meshes of k-points, the list's energies can be several meV off.", "Spins are opposed in 2/3 of the Co–Co pairs at 5.27 Å and in 2/3 at 5.54 Å. The spins form alternating (012) layers, 3.8 Å apart.", "This is the lowest state found from five collinear starts. The list's distances and energies, per Co, are from rougher runs with fewer k-points, on the structure relaxed from parallel spins. With the full k-points, and relaxed only where that promised a gain, this state lies 1.4 meV per Co below parallel spins. Relaxing this order promised next to no gain, so its structure is the one to which the parallel start relaxed. The list leaves out the state without moments, which lies at +2542.", "The electrons with a U may settle in several states, and this is the lowest that a search found in this cell."]}}